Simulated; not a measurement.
{"formula": "SrMnPtO6", "space_group": "P312", "property": "Bader charges", "method": {"name": "r²SCAN, with Bader's analysis of the density", "program": "our DFT code", "known_error": "In our tests on over 100 crystals, our DFT code's and VASP's mean charges of an element differed by 0.01 e in the median, and by about 0.3 e at most, in perchlorates, where our DFT code's match a calculation with all the electrons."}, "notes": ["A Bader charge is not an oxidation state: in a salt it's usually smaller, and in an alloy it also counts how the atoms share the space.", "Our own script averages the atoms' charges, and gives any maximum of the density on a bond between two like atoms of a non-metal or metalloid to those atoms.", "The values leave out spin–orbit coupling.", "The remaining notes are on the crystal's structure and ground state.", "With spin–orbit coupling a gap in r²SCAN is usually too narrow, so it needn't be nearer the real one than the gap without.", "The magnetic orders were compared without spin–orbit coupling, which is strong on Pt, and can change which is lowest.", "r²SCAN can choose the wrong magnetic order, or give one to a crystal that really has none."], "caution": "The crystal's structure or ground state is in some doubt; see the notes after the results.", "values": {"mean_charges_e": {"Sr": 1.71, "Mn": 2.02, "Pt": 1.94, "O": -0.95}, "mean_basin_volumes_Å3": {"Sr": 17.6, "Mn": 6.5, "Pt": 11.6, "O": 14.0}}, "structure": {"cell": {"a": 5.086, "c": 5.348}, "sites": [["Sr", "1a", 0, 0, 0], ["Mn", "1d", "1/3", "2/3", 0.5], ["Pt", "1f", "2/3", "1/3", 0.5], ["O", "6l", 0.0113, 0.3863, 0.6979]], "relaxed_in": "r²SCAN", "starting_structure": "a calculated one from the Alexandria database"}, "ground_state": {"method": "r²SCAN", "program": "our DFT code", "energy_above_hull_meV_per_atom": 74, "magnetic_order": "antiferromagnetic"}, "notes_on_the_results": {"notes": ["The remaining notes are on the crystal's structure and ground state.", "Against the structure on which the magnetic orders were first compared, the lowest one's relaxation strains the crystal by up to 1.9% and shifts atoms by up to 0.08 Å.", "Without a U, the gap in r²SCAN of a compound with moments on an open d shell can be several times too narrow."]}, "run_times": {"this_property": ["Our DFT code, r²SCAN single point with Bader charges (18 atoms, 500 k-points, spin-polarised): 36 s on 16 vCPUs (AMD EPYC)."]}}